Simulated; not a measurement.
{"formula": "LiIO2F2", "space_group": "Cmcm", "property": "spin–orbit splittings at the band edges", "method": {"name": "r²SCAN with spin–orbit coupling", "program": "dft", "known_error": "In our tests on 11 semiconductors with no atom heavier than tellurium, r²SCAN's split-off energies were typically 5% under the measured ones (in Carrier and Wei, arXiv:cond-mat/0403409), while its gaps are usually too narrow, and its spin splittings have had only one test against measurement (Sakano et al., arXiv:1205.3005)."}, "notes": ["The bands, and so the gap, were made self-consistent with spin–orbit coupling, with no atom moved.", "The crystal has an inversion, which with time reversal keeps every level twofold, so no band's spins are split.", "Coordinates of k are in the reciprocal axes of the conventional cell.", "The remaining notes are on the crystal's structure and ground state.", "The gap of a halide in r²SCAN is typically 25 to 35% too narrow, by our tests."], "structure": {"cell": {"a": 6.733, "b": 6.62, "c": 7.134}, "sites": [["Li", "4a", 0, 0, 0], ["I", "4c", 0, 0.4594, 0.25], ["O", "8f", 0, 0.2915, 0.054], ["F", "8g", 0.1978, 0.9537, 0.25]], "relaxed_in": "r²SCAN", "starting_structure": "a calculated one, made by putting other elements into a structure from the Materials Project or the Crystallography Open Database and relaxing it with the learned potential PET-OMat"}, "values": {"r²SCAN_gap_without_the_coupling_eV": 4.76, "r²SCAN_gap_with_the_coupling_eV": 4.69, "valence_top_at": "near k = (0.59, 0.01, 0.4)", "conduction_bottom_at": "near k = (0.56, 0.02, 0)", "valence_spin_splitting_meV": 0, "valence_spin_splitting_coefficient_α_eV_Å": 0, "conduction_spin_splitting_meV": 0, "conduction_spin_splitting_coefficient_α_eV_Å": 0}, "ground_state": {"method": "r²SCAN", "program": "dft", "energy_above_hull_meV_per_atom": 0, "magnetic_order": "none"}, "notes_on_the_results": {"notes": ["Without the coupling, neither edge is a threefold level that lies clear of the other bands, so no split-off energy is given."]}, "run_times": {"this_property": ["r²SCAN+SOC single point with band energies (12 atoms, 72 k-points, with a search for the band edges over many further k-points): 8 s on 16 vCPUs (AMD EPYC)."]}}